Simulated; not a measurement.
{"formula": "Fe(CO3)2", "space_group": "P-3", "property": "orbital make-up of the electronic states", "method": {"name": "r²SCAN+U+rVV10 (U = 2.5 eV on Fe), with Löwdin's projections of the states", "program": "our DFT code", "known_error": "In our tests on eleven compounds of Cr to Ni, VASP's U, which acts on other orbitals than our DFT code's, gave the d states 1 to 9 points more of the valence edge, in one made the lowest empty state another band's, and moved the d states' centre up by up to 0.4 eV and the anion's p down by up to 0.6 in the five where those were compared, while another choice of orbitals often changes a share by 10 to 60% of itself."}, "notes": ["Our DFT code projects the states on free atoms' orbitals, made orthogonal by Löwdin's method, and our own script averages over energy, so counts and shares are approximate.", "A shell's centre is the mean energy of the middle 80% of its filled states, over all its element's atoms, and its marks are the means around their 10% and 90% points. Its count includes its share of the bonds, so a formally empty shell has one too.", "What a shell has below the lowest energy that is counted, as in the 2s bands of N, O and F, is left out, so its count can be short.", "Energies are from the Fermi level, and states are counted down to −12 eV. A shell may have gaps between its marks, so its centre is a mean and needn't be a level. Weight in a distant band can pull a mark far out, and the centre too.", "The U lowers the filled states of the shell that it acts on and raises the empty ones, so these figures depend on its size.", "Densities of states are of both spins, and are converged to about 5%, except beside narrow peaks and in dips. Those at the Fermi level are averaged over about 0.1 eV, so beside a steep edge they take in its tail.", "The rest of the states lies in shells that aren't named, such as most elements' outer s, or in no orbital, as between the atoms. Most metals' empty p shells aren't projected on, so their neighbours' counts and shares take in part of that weight.", "The remaining notes are on the crystal's structure and ground state.", "r²SCAN+U+rVV10 can choose the wrong magnetic order, or give one to a crystal that really has none."], "caution": "The crystal's structure or ground state is in some doubt; see the notes after the results.", "values": {"filled_shells": {"Fe 3d": {"electrons_per_atom": 5.6, "centre_eV": -6.14, "lower_mark_eV": -8.5, "upper_mark_eV": -2.4}, "C 2p": {"electrons_per_atom": 1.3, "centre_eV": -6.21, "lower_mark_eV": -7.6, "upper_mark_eV": -4.3}, "O 2p": {"electrons_per_atom": 4.7, "centre_eV": -3.5, "lower_mark_eV": -7.9, "upper_mark_eV": -0.9}}, "states_at_the_fermi_level_per_eV_per_atom": 0.19, "mean_states_per_eV_per_atom_in_ranges_from_the_fermi_level": {"−1.5 to 0 eV": 0.58, "−0.3 to 0 eV": 0.21, "0 to 0.3 eV": 0.18, "0 to 1.5 eV": 0.074}, "shares_at_the_fermi_level_percent": {"O 2p": 92, "Fe 3d": 6, "the rest": 1}, "states_at_the_fermi_level_per_eV_per_atom_of_its_element": {"Fe 3d": 0.11, "C 2p": 0.002, "O 2p": 0.26}}, "structure": {"cell": {"a": 4.655, "c": 4.909}, "sites": [["Fe", "1a", 0, 0, 0], ["C", "2d", "1/3", "2/3", 0.2308], ["O", "6g", 0.0727, 0.381, 0.2312]], "relaxed_in": "r²SCAN+U+rVV10 (U = 2.5 eV on Fe)", "starting_structure": "a calculated one from the Materials Project"}, "ground_state": {"method": "r²SCAN+U+rVV10", "program": "our DFT code", "energy_above_hull_meV_per_atom": 100, "magnetic_order": "antiferromagnetic", "kind_of_order_is_decided_in_this_method": false}, "notes_on_the_results": {"notes": ["Within 1.5 eV of the Fermi level the density of states, per eV and atom and averaged over about 0.1 eV, is highest (1.20) at −1.15 eV. It stays above half of that from −2.08 to −0.93 eV, which reaches beyond those 1.5 eV. Within 1.5 eV of the Fermi level it is lowest (0.000) at +1.25 eV.", "The remaining notes are on the crystal's structure and ground state.", "The crystal's relaxation moved far from the starting structure.", "The crystal's relaxation began in space group P-1 with 36 atoms in the primitive cell, and ended within 0.03 Å of the higher symmetry of space group P-3.", "The magnetic order is undecided, since the lowest states are too close to rank with confidence.", "The electrons with a U may settle in several states, and this is the lowest that a search found in this cell.", "The ground state's Fermi level lies about 0.4 eV below a gap of about 1.6 eV, with 2 holes between them for every 18 atoms.", "The crystal comes out as a metal with its U, which suits insulators: a U favours moments, and an order of charges or orbitals that would open a gap can be missed."]}, "run_times": {"this_property": ["Our DFT code, r²SCAN+U+rVV10 single point with density of states (36 atoms, 160 k-points, 945-point k-mesh for the density of states, spin-polarised): 15 min on 16 vCPUs (AMD EPYC)."]}}